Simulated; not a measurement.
{"formula": "Tb3ONSe2", "space_group": "C2/m", "property": "point defect", "of": {"defect": "Mg on Tb's site", "site": ["Tb", "4i", 0.1943, 0, 0.675]}, "method": {"name": "DD-RSH-CAM supercell at one k-point, with the atoms held where r²SCAN left them after a search in PBEsol, and corrected for its size", "program": "VASP 6.6.1, with our DFT code for the band gap and the permittivities, and pydefect 0.10.1 for the correction", "known_error": "Four deep acceptors' levels were 0.4 to 1.2 eV deeper than measured."}, "notes": ["A real Tb ion may take a hole itself, and turn tetravalent, so a state or level that has holes on other atoms may not be real.", "Only the nearest neighbours are listed, so longer bonds may be left out.", "In our tests on nine oxides of Zn, Cd or main-group metals, DD-RSH-CAM's gap was always wider than the measured one, by 0.7 eV on average. So this gap may be too wide, and levels may lie nearer one edge or both than is given.", "The remaining notes are on the crystal's structure and ground state.", "Tb is calculated as trivalent, with its 4f electrons held in the core, so their moment and levels are left out. Its PAW file is pslibrary's, regenerated with an added f projector that was set by agreement with VASP.", "Tb's filled 4f level can really lie above the anions' bands, and narrow the gap greatly.", "The gap in r²SCAN is usually too narrow, unless a real 4f level lies inside it."], "structure": {"cell": {"a": 15.548, "b": 3.914, "c": 9.753, "beta": 98.17}, "sites": [["Tb", "4i", 0.0476, 0, 0.2586], ["Tb", "4i", 0.1943, 0, 0.675], ["Tb", "4i", 0.3926, 0, 0.0555], ["O", "4i", 0.4627, 0, 0.8623], ["N", "4i", 0.0952, 0, 0.811], ["Se", "4i", 0.2141, 0, 0.1497], ["Se", "4i", 0.3702, 0, 0.5289]], "relaxed_in": "r²SCAN", "starting_structure": "a calculated one from the Materials Project"}, "values": {"host_band_gap_eV": 3.29, "stable_charges": [0, -1], "further_charges_may_be_stable": true, "transition_levels": [{"charges": "0/-1", "above_valence_band_eV": 0.75, "below_conduction_band_eV": 2.54}]}, "ground_state": {"method": "r²SCAN", "program": "our DFT code", "energy_above_hull_meV_per_atom": 2, "magnetic_order_without_4f_moments": "none"}, "notes_on_the_results": {"notes": ["Charges from +1 to −1 were calculated, in a supercell of 56 atoms whose images lie 9.7 Å apart. There, at one mean-value k-point, away from Γ, VASP relaxed eleven defect structures with PBEsol, and then, with r²SCAN, the best at each charge that the defect held. A relaxation stops, often at its first step in the second functional, once it is predicted to gain under 4 meV more in the first or 8 meV in the second, and that gain is counted. One that runs out of steps may have up to 50 meV left. The size correction (after Kumagai and Oba) uses a static permittivity of 13.0 to 16.6 by axis. Of three sites it is on the one that is lowest at a charge of −1, by 0.38 and 0.73 eV in PBEsol. Its other charges were started only there, and on another site its levels may differ.", "VASP then ran DD-RSH-CAM on three of the defect's structures and on the perfect cell, with the atoms held. Those are the states that were stable in r²SCAN or might become so, and the hybrid hasn't tested any other charge. The valence-band top is the perfect cell's highest level, moved by r²SCAN's step from its k-point to the true top, and the gap of 3.3 eV is DD-RSH-CAM's by our DFT code. The 4f electrons of Tb are held in the core, so any band edge, level or trapping that they would bring is left out. DD-RSH-CAM's share of exact exchange falls from 100% at short range to 16% at long range, which is the inverse of the crystal's electronic permittivity, and is half way between at 0.4 Å.", "As the Fermi level rises through the gap, the defect's charge goes from 0 to −1. (0/−1) lies 0.75 eV above the valence-band top and 2.54 eV below the conduction-band bottom. No positive state was found to be stable in the gap (but no starting structure put a second hole into the first one's distortion).", "Counting from the valence-band top, the study from r²SCAN's energies, in HSE06's gap of 2.9 eV, has (0/−1) at 0.57 eV. That puts (0/−1) 2.36 eV below HSE06's conduction-band bottom. That study's energy at a charge of 0 isn't plain r²SCAN's, whose self-interaction tends to spread a carrier. The trapped hole's energy is taken from its orbital, as calculated in the same structure without that carrier.", "At a charge of −1, it has 1 N at 2.03 Å and 4 Se at 2.76 to 2.81 Å, where Tb had 1 N at 2.17 Å and 4 Se at 2.86 Å, and lies 0.3 Å off the site. At a charge of 0, with one unpaired electron and 64% of the atoms' spin on one N, it has 1 N at 2.09 Å and 4 Se at 2.75 to 2.79 Å, where Tb had 1 N at 2.17 Å and 4 Se at 2.86 Å.", "With self-interaction taken out, the study in r²SCAN traps a hole 0.57 eV from the valence-band top, at a charge of 0. Methods can differ by half an eV or more on such a carrier, even on one structure."]}, "run_times": {"this_property": ["Our DFT code, r²SCAN DFPT permittivity and Born charges with their ground state (14 atoms, 60 k-points, 768-point k-mesh for the field's response in a reduced basis): 12 min on 16 vCPUs (AMD EPYC).", "Our DFT code, RPA@r²SCAN dielectric matrix at one q-point with its ground state (14 atoms, 3 k-points, 1,225 empty bands, 150 eV screening cutoff): 38 s on 16 vCPUs (Intel Xeon).", "Our DFT code, DD-RSH-CAM single point (14 atoms, 36 k-points): 2.4 min on 16 vCPUs (Intel Xeon).", "Our DFT code, DD-RSH-CAM's screened stand-in single point with band energies (14 atoms, 36 k-points, bands at 2 k-points): 3.1 min on 16 vCPUs (Intel Xeon).", "Our DFT code, r²SCAN single point (14 atoms, 36 k-points): 11 s on 4 vCPUs (AMD EPYC).", "Our DFT code, HSE06 single point with band energies (14 atoms, 36 k-points, bands at 2 k-points): 2.6 min on 16 vCPUs (AMD EPYC).", "Our DFT code, r²SCAN single point with band energies (14 atoms, 81 k-points, bands at 4 k-points): 24 s on 4 vCPUs (AMD EPYC).", "Our DFT code, r²SCAN DFPT Γ-point phonons, permittivity and Born charges with their ground state (14 atoms, 60 k-points, 768-point k-mesh for the field's response in a reduced basis): 24 min on 16 vCPUs (AMD EPYC).", "pydefect, finite-size charge corrections, 20 runs: 2 to 3 s each on 4 vCPUs, summing to 45 s.", "Its runs, timed or not, include those on the perfect crystal, and the semilocal search for the defect's structures."]}}